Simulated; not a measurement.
{"step": "Al(N(CH3)2)I* → Al(N(CH3)2)* + I*", "face": "γ-TiAl(110)", "about": "Part of a network of reactions for the thermal atomic layer deposition of TiAl on itself. The slab was cut from the crystal at rev-vdW-DF2's lattice (a = 2.808, c = 4.064 Å), and is 8.4 Å thick, with its lowest 57% of atoms held and Al outermost. Its indices are those of the usual four-atom cell, whose a is √2 times that one. In rev-vdW-DF2 it had the lowest surface energy, by only 1 to 3%, of 8 endings of 5 low-index faces that aren't polar, each in its smallest cell, at chemical potentials midway between those of the film's equilibria with its two neighbouring solids. In rev-vdW-DF2's tests of this slab with Cl, CO and an adatom, a finer k-mesh than the energies' moved an energy of adsorption by up to 0.02 eV (1.3%), a wider cell (where the site was the same) by 0.02 eV (1.4%), and more held layers by 0.09 eV (6.0%), where the percentages are of those energies' mean size. The film is taken to be this form of the crystal, though it may grow in another, or be amorphous. The clean slab has no moment in rev-vdW-DF2, but r²SCAN+rVV10 has a magnetic state that is 5 meV an atom lower, which isn't used.", "method": "Plane-wave PAW DFT in our DFT code. rev-vdW-DF2 made the structures and vibrations, from starts that learned potentials proposed, and r²SCAN+rVV10, optB88-vdW and RPBE are single points on those structures. optB88-vdW is close kin to rev-vdW-DF2, so their agreement shows little, and RPBE has no dispersion, so it binds large fragments too weakly. A star marks what is adsorbed. Each fragment is alone in its cell on a clean face, where a film that grows is crowded and rough. Energies are electronic, with no zero-point energy unless they say so. The slab is Al48Ti36, with its lowest 48 atoms held, in a cell of 1.37 nm² by 27.5 Å, with a dipole correction. Its k-mesh is 2×2 shifted for structures and 3×3 for energies, which are extrapolated from a Gaussian smearing of 0.2 eV. Each energy had a search for lower electronic states. rev-vdW-DF2's also tested for a magnet, and the other methods have spin only where it found one. Wavenumbers are with the slab held still, so by the reduced mass the stretch of a bond to one of its atoms is too low, by up to about half where that atom is much the lighter. Reactants and products are each at their lowest found, and apart, from runs that aren't among those timed here. Atoms count as bonded within 1.22 times the sum of their covalent radii plus 0.1 Å, and hollows of different stacking aren't told apart.", "search": "The learned potential PET-MAD began 18 scans and 40 guesses with the bonds half made, and refined the lowest, which it also tried at 24 other places. Another learned potential climbed from 32 copies of the lowest tops. DFT tried 4 of the lowest paths, and a lower one may exist. Moves between sites and conformers are taken to be faster than the step. One calculator jumped between all these structures, which is the likely cause of any warning on its trajectory's energy.", "known_errors": ["Against 15 barriers of small molecules on Ru, Rh, Ir and NiAl, derived from measurements (three are those of functionals that match molecular beams, one of them RPBE), the mean absolute error was 0.41 eV (46% of the mean size) in rev-vdW-DF2, 0.50 (55%) in r²SCAN+rVV10, 0.35 (39%) in optB88-vdW and 0.16 (18%) in RPBE. On average rev-vdW-DF2 put the 7 from the gas 0.56 eV (77%) too low, the 5 splittings on the surface 0.29 eV (31%) too low and the 3 recombinations 0.28 eV (22%) too high. In rev-vdW-DF2, 29 differences between them of over 0.2 eV (0.87 on average) were 58% off, and 86% had the right sign. So rev-vdW-DF2 missed our pass mark (0.2 eV and 25%, with differences under 50% off and 85% right in sign). RPBE met it. Trends between faces are barely tested. No measured case had a halogen, a precursor or a large ligand, or was on Mo or a silicide.", "In all 26 whole reactions that were checked against tabulated enthalpies (of metal halides, carbonyls and RuO₄), all four methods put the way from the gaseous precursor to the film too far uphill, by a mean 1.6 to 1.9 eV a molecule (47% to 57% of the mean size). Their spread doesn't show this error, and how it's shared among the steps is unknown.", "A random 162 steps were searched again on PET-MAD alone, about three times as hard and from another seed. In rev-vdW-DF2 its top was over 0.1 eV lower (about 14% of a typical barrier) in 24, and that much higher in 11. Only 10 of the lower ones were converged saddles that lead to the products, and those were at most 0.5 eV lower.", "As a test of the program alone, VASP made r²SCAN+rVV10 single points on the same structures for 1099 steps of smaller fragments without spin. Its barriers differed from our DFT code's by a mean 0.004 eV (0.6% of their mean size), and by at most 0.03."], "outcome": "The top is a saddle that was converged on DFT's forces, with a negative curvature along its mode. DFT relaxations from its two sides gave the structures before and after it. Those could stop at 0.05 eV/Å, so either may be a shelf and no true minimum.", "top_above_the_reactants_eV": {"rev-vdW-DF2": 0.71, "r²SCAN+rVV10": 0.8, "optB88-vdW": 0.72, "RPBE": 0.79, "range": "0.09 eV, 12% of their mean size (0.09 eV without RPBE)"}, "reaction_energy_eV": {"rev-vdW-DF2": 0.74, "r²SCAN+rVV10": 0.83, "optB88-vdW": 0.76, "RPBE": 0.73, "range": "0.10 eV, 13% of their mean size (0.09 eV without RPBE)", "signs": "agree"}, "rates": {"about": "By transition-state theory, at kT/h over the highest in free energy of the top and the two sides, with no tunnelling, diffusion or count of equivalent paths. Where two fragments meet, a constant is per site, and is to be multiplied by both coverages. The adsorbate's atoms vibrate harmonically on a rigid slab, with imaginary modes and those under 50 cm⁻¹ raised to that, which understates the entropy of what is loosely bound.", "°C": [200, 300, 400], "forward": {"rev-vdW-DF2_zero_point_change_to_the_top_eV": -0.01, "rev-vdW-DF2_prefactor_over_the_top_at_300_°C_per_s": "2.1e+12", "log10_rate_constant_per_s": {"rev-vdW-DF2": [4.9, 6.2, 7.1], "r²SCAN+rVV10": [3.9, 5.4, 6.4], "optB88-vdW": [4.7, 6.1, 7.0], "RPBE": [3.9, 5.4, 6.5], "range": [1.0, 0.8, 0.7], "range_without_RPBE": [1.0, 0.8, 0.7]}}, "backward": {"rev-vdW-DF2_zero_point_change_to_the_top_eV": 0.0, "rev-vdW-DF2_prefactor_over_the_top_at_300_°C_per_s": "1.2e+12", "log10_rate_constant_per_s": {"rev-vdW-DF2": [12.4, 12.3, 12.3], "r²SCAN+rVV10": [12.3, 12.3, 12.3], "optB88-vdW": [12.5, 12.4, 12.3], "RPBE": [11.4, 11.5, 11.6], "range": [1.1, 0.9, 0.7], "range_without_RPBE": [0.2, 0.1, 0.0]}}}, "in_rev-vdW-DF2": {"apart": {"Al(N(CH3)2)I*": "Al to 4 Al and 1 Ti; N to 1 Al", "Al(N(CH3)2)*": "Al to 4 Al and 1 Ti; N to 1 Al", "I*": "I to 2 Al"}, "along_the_path": {"before": {"eV_against_the_top_on_the_structures_mesh": -0.69, "parting_Al1–I11_Å": 2.6, "bonded": "Al to 4 Al and 1 Ti; N to 1 Al"}, "top": {"eV_against_the_top_on_the_structures_mesh": 0.0, "parting_Al1–I11_Å": 3.61, "bonded": "Al to 4 Al and 1 Ti; N to 1 Al; I to 2 Al"}, "after": {"eV_against_the_top_on_the_structures_mesh": 0.0, "parting_Al1–I11_Å": 3.96, "bonded": "Al to 4 Al and 1 Ti; N to 1 Al; I to 2 Al"}}, "at_the_top": {"bonds_to_the_slab_Å": {"Al1–Ti(s)": [2.55], "Al1–Al(s)": [2.65, 2.8, 2.81, 2.87], "N6–Al(s)": [2.1], "I11–Al(s)": [2.83, 3.07]}, "own_bonds_Å": {"Al1–N6": 1.96, "C2–N6": 1.48, "N6–C7": 1.48}, "bader_charge_e": -1.18, "bader_charges_e": {"Al1": 0.38, "C2": 0.3, "N6": -1.5, "C7": 0.28, "I11": -0.67}, "work_function_eV": {"clean": 4.29, "with_it": 4.07}, "d_band_centre_of_the_bonded_atoms_when_clean_eV": 1.13, "largest_move_of_a_slab_atom_Å": 0.22, "wavenumbers_cm-1": "2 30 75 86 95 141 174 190 240 252 265 270 357 383 512 887 1017 1072 1095 1131 1205 1385 1412 1416 1434 1435 1451 2892 2904 2948 2960 2992 3018", "structure_Å": "Al1 0.00 0.00 1.16; C2 -2.35 -0.54 3.01; H3 -1.92 -0.18 3.97; H4 -3.09 -1.32 3.23; H5 -2.86 0.30 2.53; N6 -1.30 -1.09 2.13; C7 -0.72 -2.29 2.78; H8 -1.50 -3.05 2.94; H9 -0.29 -2.02 3.76; H10 0.07 -2.72 2.15; I11 -1.42 3.02 2.54; Ti(s) -0.03 0.08 -1.39; Al(s) 2.22 -1.31 0.03; Al(s) -2.04 -1.39 0.18; Al(s) 2.20 1.46 0.03; Al(s) -2.04 1.49 -0.05; Al(s) -1.94 4.30 0.07"}}, "notes": ["In optB88-vdW the top lies below the reactants or the products, so the barrier is only the rise to the higher of those."], "doubts": ["Some of these results are doubtful; see the notes after them."], "notes_on_the_results": {"doubts": ["On a rigid slab the saddle has no imaginary mode, so its lowest one is left out of the rates."]}, "run_times": ["a search for a fragment's poses with the learned potential PET-MAD (95 atoms): 641 s on 16 vCPUs (AMD EPYC).", "a search for a step's saddles with the learned potential PET-MAD (95 atoms): 1,671 s on 16 vCPUs (AMD EPYC).", "rev-vdW-DF2 search for a saddle and its ends in our DFT code, with the learned potential PET-MAD choosing the steps, 2 runs (95 atoms): 802 to 2,012 s each on 16 vCPUs (Intel Xeon).", "rev-vdW-DF2 relaxation of a slab in our DFT code (84 atoms): 24 s on 16 vCPUs (AMD EPYC).", "rev-vdW-DF2 single point on a slab in our DFT code, with a search for lower electronic states, 3 runs (84 to 95 atoms): 22 to 784 s each on 16 vCPUs (AMD EPYC, Intel Xeon).", "r²SCAN+rVV10 single point on a slab in our DFT code, with a search for lower electronic states, 2 runs (84 to 95 atoms): 122 to 262 s each on 16 vCPUs (AMD EPYC, Intel Xeon).", "optB88-vdW single point on a slab in our DFT code, with a search for lower electronic states, 2 runs (84 to 95 atoms): 37 to 224 s each on 16 vCPUs (AMD EPYC, Intel Xeon).", "RPBE single point on a slab in our DFT code, with a search for lower electronic states, 2 runs (84 to 95 atoms): 27 to 53 s each on 16 vCPUs (AMD EPYC).", "searches for saddles and their ends with a learned potential, and not DFT (95 atoms): 44 s on one shared H100.", "rev-vdW-DF2 force constants of an adsorbate by finite differences in our DFT code, 2 runs (95 atoms): 454 to 591 s each on 16 vCPUs (AMD EPYC)."]}